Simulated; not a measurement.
{"material": "Pm-3n Mo₃Ge(100) on Pnma PdSi(101)", "family": "joints between two conductors", "design": {"substrate": "PdSi", "film": "Mo3Ge", "fit": 1}, "method": "One abrupt interface between two stoichiometric slabs in vacuum, at 0 K, with the film strained to the substrate. Indices are on the axes of each space group's standard setting. Each crystal was relaxed beforehand in r²SCAN+rVV10 in VASP. The learned potential PET-MAD ranked its faces and endings, and with D3 chose the arrangement, and but for magnetic metals and some other magnets set the film's thinning and inner displacements and each slab's far face, which DFT holds as they are. r²SCAN+rVV10 in our DFT code (PAW, 480 eV, dipole correction) relaxed up to 6 Å on each side of the interface, and the same atoms of each slab alone, for up to three pairs of endings. The values are those of the pair with the highest work of separation less the cost of its two cuts, which is the potential's less what the bare slabs gain in DFT.", "check_against_measurements": {"summary": "The works were compared with published values for 30 pairs. The 6 pairs of solid elements, whose values rest on estimated surface energies, were 0.27 J/m² off (root mean square), but the 24 of a metal on a carbide, nitride or boride, mostly measured as liquid drops and then raised by 28% (the median by which the solid metals' calculated surface energies exceed their liquids' measured surface tensions), were 1.3 J/m² too high on average, and their differences hardly beat predicting none (1.15 against 1.26 J/m²). The work functions of 41 faces, nearly all of elements, were 0.31 eV off, and 0.11 eV too low on average. Works between other compounds, and the distance, are unchecked. About a fifth of the library was added after this comparison: most of its magnets, ordered alloys and semimetals, every crystal of over 24 atoms, and those with Pr, Nd or a noble gas.", "properties": {"work of separation": {"bar": "missed, with an error in a change of 1.18 J/m², against a bar of 0.45 and 1.44 for predicting no change", "least_change_taken_as_resolved": "1.45 J/m²"}, "contact potential": {"bar": "missed, with an error in a change of 0.41 eV, against a bar of 0.30 and 0.82 for predicting no change", "least_change_taken_as_resolved": "0.45 eV"}}}, "warnings": ["Nothing tests how far the two crystals would react in time, or whether this interface could be grown. Other faces, endings or oxygen contents can give very different values."], "caution": "Some of these results are doubtful; see the notes after them.", "substrate": {"formula": "PdSi", "space_group": "Pnma", "lattice_lengths_A": [5.599, 3.411, 6.148], "face": "(101)", "cells_in_the_ending": 1, "outer_planes_before_relaxing": "Pd₂Si, Si at 0.9 Å, Si at 1.7 Å, Pd₂Si at 2.5 Å", "on_the_relaxed_bare_face": "each element's outermost atom lies at a depth of 0.0 Å for Pd and 0.1 Å for Si", "bare_work_function_eV": 4.86}, "film": {"formula": "Mo3Ge", "space_group": "Pm-3n", "lattice_lengths_A": [4.932, 4.932, 4.932], "face": "(100)", "cells_in_the_ending": 1, "outer_planes_before_relaxing": "Mo, Mo₂Ge at 1.2 Å, Mo at 2.5 Å", "on_the_relaxed_bare_face": "each element's outermost atom lies at a depth of 0.0 Å for Mo and 0.8 Å for Ge", "note": "The lattice lengths are the unstrained crystal's, and the bare levels the strained film's.", "bare_work_function_eV": 4.02}, "fit": "5 cells of Mo₃Ge(100) on 4 of PdSi(101), with [011] along [010], in 113.5 Å² and 196 atoms; the film is strained by −2.2% and −4.6% in the plane and +1.9% along its normal", "values": {"work_of_separation_J_per_m2": 3.52, "shortest_distance_across_A": 2.47, "contact_potential_eV": -0.84}, "standard_errors": {}, "definitions": {"work_of_separation_J_per_m2": "The energy to part the interface into two relaxed slabs, with the film still strained.", "shortest_distance_across_A": "The shortest distance between an atom of the substrate and one of the film.", "contact_potential_eV": "The film's work function less the substrate's, on the bare faces that join."}, "search": ["the learned potential PET-MAD, with D3's dispersion, relaxed 32 placings of 2 pairs of endings, and has a work of separation of 3.80 J/m² for this one", "PdSi ends, before relaxing and in one cell of its face, in Pd₂Si, Si at 0.9 Å, Si at 1.7 Å, Pd₂Si at 2.5 Å", "Mo₃Ge ends, before relaxing and in one cell of its face, in Mo, Mo₂Ge at 1.2 Å, Mo at 2.5 Å"], "other_endings": ["in the same DFT with Mo₃Ge ending in Mo₂Ge, Mo at 1.2 Å, Mo₂Ge at 2.5 Å, which ranks 1.00 J/m² behind: contact potential −0.09 eV and work of separation 2.56 J/m², with a bare work function of 4.77 eV for Mo₃Ge and Ge–Pd nearest across (its joined cell's furthest atom, of Si, moved 0.99 Å; less sure, for the start of a reaction or of mixing)"], "bonding": "shortest distance across 2.47 Å (Mo–Si, the film's atom first); contacts within 1.17 times their covalent radii and 0.7 Å of both atoms' shortest: Mo–Si 23.8 per nm² at 2.47–3.04 Å, Ge–Si 2.6 per nm² at 2.59–2.62 Å, Ge–Pd 3.5 per nm² at 2.62–2.84 Å, Mo–Pd 25.6 per nm² at 2.72–3.27 Å", "structure": {"cell_A": [[-6.822, 0.0, 0.0], [-3.411, -16.631, 0.0], [0.0, 0.0, 38.4]], "symbols": "Pd Pd Si Si Si Si Pd Pd Pd Pd Si Si Si Si Pd Pd Pd Pd Si Si Si Si Pd Pd Pd Pd Si Si Si Si Pd Pd Pd Pd Si Si Si Si Pd Pd Pd Pd Si Si Si Si Pd Pd Pd Pd Si Si Si Si Pd Pd Pd Pd Si Si Si Si Pd Pd Pd Pd Si Si Si Si Pd Pd Pd Pd Si Si Si Si Pd Pd Pd Pd Si Si Si Si Pd Pd Pd Pd Si Si Si Si Pd Pd Mo Mo Ge Mo Mo Mo Ge Mo Mo Mo Ge Mo Mo Mo Ge Mo Mo Mo Ge Mo Mo Mo Ge Mo Mo Mo Ge Mo Mo Mo Ge Mo Mo Mo Ge Mo Mo Mo Ge Mo Mo Mo Ge Mo Mo Mo Ge Mo Mo Mo Ge Mo Mo Mo Ge Mo Mo Mo Ge Mo Mo Mo Ge Mo Mo Mo Ge Mo Mo Mo Ge Mo Mo Mo Ge Mo Mo Mo Ge Mo Mo Mo Ge Mo Mo Mo Ge Mo Mo Mo Ge Mo Mo Mo Ge Mo Mo Mo Ge Mo", "substrate_atoms": 96, "positions_from_the_learned_potential_A": [[-4.27, -4.42, 7.62], [-5.98, -0.27, 7.63], [-4.27, -6.83, 7.7], [-4.27, -2.04, 8.23], [-5.97, -3.98, 9.17], [-5.97, -7.54, 9.75], [-4.26, -5.83, 10.07], [-5.97, -1.67, 10.11], [-4.27, -8.21, 11.62], [-5.97, -4.08, 11.63], [-4.26, -2.32, 11.87], [-4.26, -5.83, 12.45], [-5.97, -7.8, 13.32], [-6.0, -2.99, 13.93], [-4.22, -1.22, 14.1], [-5.99, -5.43, 14.17], [-4.4, -3.51, 15.68], [-5.86, -7.74, 15.77], [-4.3, -5.81, 16.29], [-4.24, -1.02, 16.45], [-6.74, -3.18, 18.29], [-5.73, -7.22, 18.57], [-2.58, -3.75, 17.78], [-5.86, -0.62, 18.29], [-7.68, -4.42, 7.62], [-2.57, -0.27, 7.63], [-7.68, -6.83, 7.7], [-0.86, -2.04, 8.23], [-2.56, -3.98, 9.17], [-2.55, -7.54, 9.75], [-7.67, -5.83, 10.07], [-2.56, -1.67, 10.11], [-7.68, -8.21, 11.62], [-2.56, -4.08, 11.63], [-0.85, -2.32, 11.87], [-7.68, -5.83, 12.45], [-2.56, -7.8, 13.32], [-2.61, -3.09, 14.03], [-0.99, -1.38, 14.09], [-2.56, -5.44, 14.22], [-7.53, -3.62, 15.78], [-2.77, -7.77, 15.77], [-7.7, -6.09, 15.99], [-1.09, -1.33, 16.88], [-4.07, -2.23, 18.64], [-2.98, -6.31, 18.35], [-7.47, -5.57, 18.3], [-6.54, -16.24, 18.22], [-4.27, -12.74, 7.62], [-5.98, -8.58, 7.63], [-4.27, -15.15, 7.7], [-4.27, -10.36, 8.23], [-5.97, -12.3, 9.17], [-5.97, -15.85, 9.75], [-4.26, -14.14, 10.07], [-5.97, -9.98, 10.11], [-4.27, -16.53, 11.62], [-5.97, -12.4, 11.63], [-4.26, -10.64, 11.87], [-4.26, -14.15, 12.45], [-5.97, -16.12, 13.32], [-6.03, -11.31, 13.9], [-4.28, -9.55, 14.03], [-6.01, -13.74, 14.17], [-4.1, -11.97, 15.42], [-5.74, -16.15, 15.68], [-4.13, -14.33, 15.95], [-4.5, -9.7, 16.35], [-5.48, -11.81, 17.23], [-5.51, -14.09, 18.7], [-3.4, -13.14, 18.04], [-6.31, -9.57, 18.03], [-7.68, -12.74, 7.62], [-2.57, -8.58, 7.63], [-7.68, -15.15, 7.7], [-7.68, -10.36, 8.23], [-2.56, -12.3, 9.17], [-9.38, -15.85, 9.75], [-7.67, -14.14, 10.07], [-2.56, -9.98, 10.11], [-7.68, -16.53, 11.62], [-2.56, -12.4, 11.63], [-7.68, -10.64, 11.87], [-7.68, -14.15, 12.45], [-9.38, -16.12, 13.32], [-2.42, -11.31, 13.83], [-7.68, -9.47, 14.21], [-9.34, -13.79, 14.1], [-7.67, -11.88, 15.67], [-9.68, -16.44, 15.64], [-6.94, -14.12, 16.52], [-8.21, -9.55, 16.64], [-2.32, -10.71, 18.66], [-8.91, -15.01, 17.3], [-7.4, -12.37, 18.44], [-3.7, -8.75, 18.31], [-4.02, -0.56, 30.55], [-5.72, -2.24, 30.55], [-9.99, -16.37, 30.78], [-8.28, -14.7, 29.67], [-5.73, -0.56, 28.25], [-4.02, -15.54, 28.25], [-6.58, -16.36, 28.2], [-8.29, -14.7, 27.06], [-4.02, -0.56, 25.77], [-5.72, -2.23, 25.77], [-9.99, -16.37, 25.77], [-8.29, -14.71, 24.56], [-5.73, -0.57, 23.24], [-4.02, -15.54, 23.29], [-6.58, -16.38, 23.27], [-8.3, -14.72, 22.08], [-4.05, -0.57, 20.75], [-5.73, -2.24, 20.75], [-10.08, -16.39, 20.59], [-8.31, -14.7, 19.67], [-7.43, -3.88, 30.55], [-2.31, -5.56, 30.55], [-3.17, -3.06, 30.78], [-1.46, -1.4, 29.67], [-2.32, -3.89, 28.25], [-4.02, -2.23, 28.25], [-6.58, -3.06, 28.2], [-1.46, -1.4, 27.06], [-7.43, -3.89, 25.77], [-2.31, -5.56, 25.77], [-3.17, -3.06, 25.77], [-1.46, -1.41, 24.51], [-2.31, -3.89, 23.29], [-4.03, -2.23, 23.27], [-6.57, -3.07, 23.25], [-1.45, -1.4, 21.99], [-7.45, -3.9, 20.78], [-2.29, -5.55, 20.8], [-3.15, -3.1, 20.84], [-1.56, -1.51, 19.43], [-7.43, -10.54, 30.55], [-9.13, -12.21, 30.55], [-3.17, -9.71, 30.78], [-8.28, -8.05, 29.67], [-2.32, -10.54, 28.25], [-4.02, -8.88, 28.25], [-6.58, -9.71, 28.2], [-8.29, -8.05, 27.06], [-7.43, -10.54, 25.77], [-9.14, -12.21, 25.77], [-3.17, -9.71, 25.77], [-8.28, -8.04, 24.53], [-2.31, -10.54, 23.29], [-4.02, -8.87, 23.29], [-6.58, -9.7, 23.25], [-8.28, -8.04, 21.97], [-7.43, -10.53, 20.76], [-9.13, -12.21, 20.79], [-3.17, -9.66, 20.85], [-8.18, -8.08, 19.49], [-4.02, -7.21, 30.55], [-5.72, -8.89, 30.55], [-6.58, -6.39, 30.78], [-4.87, -4.72, 29.67], [-5.73, -7.21, 28.25], [-7.43, -5.56, 28.25], [-3.17, -6.39, 28.2], [-4.87, -4.72, 27.06], [-4.02, -7.22, 25.77], [-5.72, -8.88, 25.77], [-6.58, -6.39, 25.77], [-4.87, -4.72, 24.49], [-5.72, -7.21, 23.27], [-7.44, -5.56, 23.3], [-3.18, -6.38, 23.25], [-4.87, -4.72, 21.9], [-4.04, -7.19, 20.73], [-5.71, -8.87, 20.77], [-6.58, -6.34, 20.82], [-4.86, -4.73, 19.22], [-4.02, -13.86, 30.55], [-5.72, -15.54, 30.55], [-6.58, -13.04, 30.78], [-4.87, -11.38, 29.67], [-5.73, -13.86, 28.25], [-7.43, -12.21, 28.25], [-3.17, -13.04, 28.2], [-4.87, -11.38, 27.06], [-4.02, -13.87, 25.77], [-5.72, -15.53, 25.77], [-6.58, -13.04, 25.77], [-4.88, -11.37, 24.55], [-5.73, -13.88, 23.31], [-7.44, -12.21, 23.3], [-3.17, -13.03, 23.29], [-4.86, -11.37, 22.07], [-4.03, -13.88, 20.84], [-5.73, -15.53, 20.85], [-6.57, -13.01, 20.86], [-4.83, -11.33, 19.61]], "relaxed_positions_A": [[-4.27, -4.42, 7.62], [-5.98, -0.27, 7.63], [-4.27, -6.83, 7.7], [-4.27, -2.04, 8.23], [-5.97, -3.98, 9.17], [-5.97, -7.54, 9.75], [-4.26, -5.83, 10.07], [-5.97, -1.67, 10.11], [-4.27, -8.21, 11.62], [-5.97, -4.08, 11.63], [-4.26, -2.32, 11.87], [-4.26, -5.83, 12.45], [-5.97, -7.8, 13.32], [-6.0, -3.04, 13.97], [-4.3, -1.24, 14.11], [-5.99, -5.46, 14.22], [-4.4, -3.55, 15.74], [-5.92, -7.77, 15.8], [-4.32, -5.86, 16.34], [-4.26, -0.98, 16.44], [-6.71, -3.16, 18.3], [-5.73, -7.17, 18.53], [-2.58, -3.69, 17.84], [-5.89, -0.61, 18.34], [-7.68, -4.42, 7.62], [-2.57, -0.27, 7.63], [-7.68, -6.83, 7.7], [-0.86, -2.04, 8.23], [-2.56, -3.98, 9.17], [-2.55, -7.54, 9.75], [-7.67, -5.83, 10.07], [-2.56, -1.67, 10.11], [-7.68, -8.21, 11.62], [-2.56, -4.08, 11.63], [-0.85, -2.32, 11.87], [-7.68, -5.83, 12.45], [-2.56, -7.8, 13.32], [-2.62, -3.06, 14.06], [-0.94, -1.4, 14.09], [-2.56, -5.43, 14.22], [-7.54, -3.62, 15.85], [-2.75, -7.76, 15.75], [-7.73, -6.08, 16.04], [-1.1, -1.3, 16.92], [-4.05, -2.15, 18.63], [-2.95, -6.27, 18.38], [-7.48, -5.51, 18.35], [-6.53, -16.27, 18.23], [-4.27, -12.74, 7.62], [-5.98, -8.58, 7.63], [-4.27, -15.15, 7.7], [-4.27, -10.36, 8.23], [-5.97, -12.3, 9.17], [-5.97, -15.85, 9.75], [-4.26, -14.14, 10.07], [-5.97, -9.98, 10.11], [-4.27, -16.53, 11.62], [-5.97, -12.4, 11.63], [-4.26, -10.64, 11.87], [-4.26, -14.15, 12.45], [-5.97, -16.12, 13.32], [-6.03, -11.33, 13.92], [-4.32, -9.55, 14.03], [-6.01, -13.75, 14.18], [-4.09, -11.96, 15.44], [-5.73, -16.17, 15.68], [-4.12, -14.31, 15.99], [-4.46, -9.67, 16.36], [-5.41, -11.75, 17.31], [-5.47, -14.1, 18.69], [-3.34, -13.12, 18.06], [-6.25, -9.52, 18.06], [-7.68, -12.74, 7.62], [-2.57, -8.58, 7.63], [-7.68, -15.15, 7.7], [-7.68, -10.36, 8.23], [-2.56, -12.3, 9.17], [-9.38, -15.85, 9.75], [-7.67, -14.14, 10.07], [-2.56, -9.98, 10.11], [-7.68, -16.53, 11.62], [-2.56, -12.4, 11.63], [-7.68, -10.64, 11.87], [-7.68, -14.15, 12.45], [-9.38, -16.12, 13.32], [-2.41, -11.33, 13.85], [-7.67, -9.49, 14.2], [-9.37, -13.79, 14.11], [-7.65, -11.88, 15.7], [-9.71, -16.4, 15.67], [-6.9, -14.13, 16.54], [-8.15, -9.54, 16.65], [-2.29, -10.68, 18.7], [-8.88, -15.01, 17.34], [-7.37, -12.3, 18.45], [-3.61, -8.67, 18.29], [-3.98, -0.54, 30.64], [-5.68, -2.22, 30.64], [-9.95, -16.35, 30.87], [-8.24, -14.69, 29.76], [-5.69, -0.54, 28.33], [-3.98, -15.52, 28.33], [-6.54, -16.35, 28.28], [-8.25, -14.69, 27.14], [-3.98, -0.55, 25.86], [-5.68, -2.21, 25.86], [-9.95, -16.35, 25.86], [-8.24, -14.7, 24.62], [-5.7, -0.54, 23.31], [-3.98, -15.52, 23.33], [-6.53, -16.37, 23.33], [-8.26, -14.69, 22.14], [-3.98, -0.55, 20.81], [-5.67, -2.22, 20.76], [-10.02, -16.35, 20.69], [-8.27, -14.67, 19.7], [-7.39, -3.87, 30.64], [-2.27, -5.55, 30.64], [-3.13, -3.05, 30.87], [-1.42, -1.38, 29.76], [-2.28, -3.87, 28.33], [-3.98, -2.22, 28.33], [-6.54, -3.04, 28.28], [-1.42, -1.38, 27.14], [-7.39, -3.88, 25.86], [-2.27, -5.54, 25.86], [-3.13, -3.04, 25.86], [-1.42, -1.39, 24.58], [-2.27, -3.87, 23.35], [-3.99, -2.22, 23.32], [-6.53, -3.06, 23.31], [-1.41, -1.39, 22.05], [-7.38, -3.89, 20.81], [-2.24, -5.53, 20.85], [-3.11, -3.09, 20.85], [-1.51, -1.47, 19.51], [-7.39, -10.52, 30.64], [-9.09, -12.2, 30.64], [-3.13, -9.7, 30.87], [-8.24, -8.03, 29.76], [-2.28, -10.52, 28.33], [-3.98, -8.87, 28.33], [-6.54, -9.7, 28.28], [-8.25, -8.03, 27.14], [-7.39, -10.53, 25.86], [-9.1, -12.19, 25.86], [-3.13, -9.7, 25.86], [-8.25, -8.02, 24.61], [-2.26, -10.52, 23.35], [-3.98, -8.86, 23.37], [-6.55, -9.68, 23.34], [-8.23, -8.02, 22.06], [-7.39, -10.5, 20.82], [-9.1, -12.19, 20.83], [-3.12, -9.64, 20.92], [-8.12, -8.05, 19.58], [-3.98, -7.19, 30.64], [-5.68, -8.87, 30.64], [-6.54, -6.37, 30.87], [-4.83, -4.71, 29.76], [-5.69, -7.2, 28.33], [-7.39, -5.54, 28.33], [-3.13, -6.37, 28.28], [-4.83, -4.71, 27.14], [-3.98, -7.2, 25.86], [-5.68, -8.87, 25.86], [-6.54, -6.37, 25.86], [-4.83, -4.7, 24.56], [-5.68, -7.19, 23.34], [-7.39, -5.54, 23.37], [-3.14, -6.36, 23.31], [-4.82, -4.7, 21.97], [-3.99, -7.18, 20.72], [-5.69, -8.85, 20.82], [-6.53, -6.33, 20.88], [-4.85, -4.7, 19.28], [-3.98, -13.85, 30.64], [-5.68, -15.53, 30.64], [-6.54, -13.02, 30.87], [-4.83, -11.36, 29.76], [-5.69, -13.85, 28.33], [-7.39, -12.19, 28.33], [-3.13, -13.02, 28.28], [-4.83, -11.36, 27.14], [-3.98, -13.85, 25.86], [-5.68, -15.52, 25.86], [-6.54, -13.02, 25.86], [-4.84, -11.36, 24.62], [-5.68, -13.86, 23.37], [-7.39, -12.19, 23.37], [-3.13, -13.02, 23.35], [-4.83, -11.34, 22.14], [-3.99, -13.83, 20.86], [-5.7, -15.5, 20.85], [-6.54, -12.98, 20.91], [-4.77, -11.31, 19.68]], "largest_force_eV_per_A": 0.053}, "notes_on_the_results": {"warnings": ["The joined cell has rearranged, moving an atom of Si in PdSi by 2.2 Å, and another search could end elsewhere."]}, "run_times": ["structure search with the learned potential PET-MAD and D3 (196 atoms): 570 s on 16 vCPUs (AMD EPYC).", "r²SCAN+rVV10 relaxation of a slab in our DFT code, 5 runs (96 to 196 atoms): 281 to 1,332 s each on 16 vCPUs (AMD EPYC, Intel Xeon).", "r²SCAN+rVV10 single point of a slab in our DFT code, 2 runs (196 atoms): 322 to 358 s each on 60 vCPUs (AMD EPYC, Intel Xeon).", "r²SCAN+rVV10 single point of a slab in our DFT code, 3 runs (96 to 100 atoms): 117 to 272 s each on 16 vCPUs (AMD EPYC)."]}